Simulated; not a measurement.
{"formula": "C9H15F3O3", "space_group": "P6_3", "property": "relaxed structure and formation energy", "method": {"name": "r²SCAN+rVV10", "program": "dft", "known_error": "On molecular and organic crystals with hydrogen in our tests, none with a Hubbard U, it put 14 formation energies 0.1 eV per atom below their measured enthalpies, and made volumes 5% too small, on average. Its competing phases and elements may have used any of our builds. Put on one zero, their energies agreed within 0.13 meV per atom in nine of ten, but about one magnetic run in fifty ended in another state."}, "notes": ["A learned potential took the relaxation's first steps, and DFT finished it. No distortion of lower symmetry was looked for, except any that an order of spins or orbitals brings, so the crystal may be unstable against one.", "The hull is built from a list of measured and predicted phases of these elements, in the same method. Most of those were relaxed by a learned potential and then loosely by DFT, which in a few left the potential's cell as it was.", "The formation energy leaves out zero-point energy, which matters with so much hydrogen.", "The cohesive energy is relative to free atoms, and not to free molecules.", "An organic compound can lie far above the hull and still keep, since its bonds change only over high barriers.", "The groups are judged by their atoms' distances, and leave out bonds to metals.", "A label such as C1 counts that element's sites, in the structure's order.", "The formation energy is relative to graphite, H₂ molecules, O₂ molecules and F₂ molecules.", "Our list of phases has no other structure of this formula, so none was compared.", "In a crystal of molecules, the gap in r²SCAN+rVV10 was typically 35 to 45% narrower than by G₀W₀ in our tests."], "values": {"formation_energy_eV_per_atom": -0.482, "energy_above_hull_meV_per_atom": 264, "cohesive_energy_eV_per_atom": 4.34, "band_gap_eV": 5.27, "gap_is_direct": false, "least_direct_gap_eV": 5.44, "density_g_per_cm3": 1.51, "volume_Å3_per_atom": 8.39, "magnetic_order": "none", "covalent_groups_of_non_metals_per_formula_unit": {"C9H15F3O3": 1}, "dimensions_of_bonding": 0, "is_polar": true, "nearest_neighbours_Å": {"C–H": 1.09, "C–F": 1.41, "C–O": 1.41}, "neighbours": {"C1": "3 H (2 at 1.09 and 1 at 1.10 Å) and 1 O at 1.42 Å", "C2": "1 H at 1.09 Å, 1 F at 1.41 Å and 2 C at 1.52 Å", "C3": "1 H at 1.10 Å, 1 O at 1.41 Å and 2 C at 1.52 Å", "H1, H2, H3, H4 and H5": "1 C at 1.09 to 1.10 Å", "O": "2 C at 1.41 and 1.42 Å (113° apart)", "F": "1 C at 1.41 Å"}, "lowest_mixture_of_other_formulas": [{"formula": "(H3O)F", "space_group": "Pnma", "share_of_atoms": 0.5, "formation_energy_eV_per_atom": -1.363, "structure_is_from": "the Materials Project"}, {"formula": "CH4", "space_group": "I-43m", "share_of_atoms": 0.25, "formation_energy_eV_per_atom": -0.258, "structure_is_from": "the Materials Project"}, {"formula": "C", "share_of_atoms": 0.25}], "energy_above_that_mixture_meV_per_atom": 264}, "structure": {"cell": {"a": 11.264, "c": 4.58}, "sites": [["C", "6c", 0.0631, 0.2955, 0], ["C", "6c", 0.1828, 0.5942, 0.1128], ["C", "6c", 0.2565, 0.5178, 0.0209], ["H", "6c", -0.0157, 0.3167, 0.0817], ["H", "6c", 0.0345, 0.1907, 0.0592], ["H", "6c", 0.0678, 0.3058, 0.7618], ["H", "6c", 0.0799, 0.5465, 0.0186], ["H", "6c", 0.2564, 0.5173, 0.7808], ["O", "6c", 0.1894, 0.8069, 0.1287], ["F", "6c", 0.1637, 0.5836, 0.4176]], "relaxed_in": "r²SCAN+rVV10", "before_relaxation": {"source": "a measured one from the Crystallography Open Database", "space_group": "P6_3", "cell": {"a": 11.447, "c": 4.703}, "sites": [["C", "6c", 0.0682, 0.2999, 0], ["C", "6c", 0.1847, 0.5954, 0.1187], ["C", "6c", 0.2575, 0.5202, 0.0257], ["H", "6c", 0.0022, 0.3214, 0.0688], ["H", "6c", 0.0403, 0.2079, 0.0459], ["H", "6c", 0.0766, 0.3118, 0.7975], ["H", "6c", 0.0956, 0.5526, 0.0284], ["H", "6c", 0.2553, 0.516, 0.8176], ["O", "6c", 0.192, 0.8056, 0.1298], ["F", "6c", 0.167, 0.5861, 0.4144]]}}, "measured": ["Measured at 150 K: a = 11.447 Å and c = 4.703 Å (Chemical communications (Cambridge, England), 2024; COD 7132462). The relaxed volume is 5.7% smaller. In the measured cell, the relaxed fractional coordinates put every atom but H within 0.06 Å of its measured place, and every H within 0.20 Å. A measured place of H is often rough, above all where it was found with X-rays, which hardly see H and put it too near the atom that it is bonded to."], "notes_on_the_results": {"notes": ["Its volume ends 6% smaller than in the measured structure from which it began. The calculation leaves out thermal and zero-point expansion.", "The strongest bonds, judged by their lengths, form separate C₉H₁₅O₃F₃ groups, and the shortest contact between those is H–F at 2.28 Å. Between atoms other than H it is C–O at 3.00 Å.", "No moments survive from a start with parallel spins.", "The band gap is indirect, from H to Γ. The least direct gap lies at Γ."]}, "run_times": {"relaxation_and_ground_state": ["The learned potential PET-MAD, first guess at the structure, which DFT may not use (60 atoms): 27 s on 4 vCPUs (AMD EPYC).", "r²SCAN+rVV10 single point (60 atoms, 20 k-points, spin-polarised): 12 s on 16 vCPUs (AMD EPYC).", "r²SCAN+rVV10 relaxation, 2 runs (60 atoms): 12 s (128 k-points, 2 steps) and 21 s (20 k-points, 11 steps) on 16 vCPUs.", "r²SCAN+rVV10 single point with band energies, 3 runs (60 atoms, 20 k-points): from 7 s (bands at 9 k-points) to 19 s (bands at 40 k-points) on 16 vCPUs, summing to 44 s.", "Together these used 26 vCPU-minutes."]}}